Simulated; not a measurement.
{"formula": "SiC", "space_group": "F-43m", "property": "a dopant's or impurity's charge states, levels and formation energy", "of": {"defect": "Ca on Si's site"}, "series": ["Guests on Si's site in SiC (F-43m)", "Ca on Si's site in different crystals"], "results": {"r²SCAN": {"method": {"name": "r²SCAN supercell at one k-point, searched from several starting structures in PBEsol, corrected for its size, and set against HSE06's band edges, with the energies of the states that are stable or nearly so from a larger supercell of 144 atoms", "program": "VASP 6.6.1 for the supercells and the alignment of the band edges, and our DFT code for the host's permittivities, gap in HSE06 and competing phases, with our own scripts for the search, the relaxations and the size correction", "known_error": "As it's run here, against 16 measured levels of s and p elements on a site (12 in Si or Ge), this method was 0.09 eV off on average, or 7% of the gap (34% at worst), where guessing mid-gap is 31% off. That passed our mark. It gave no value for 2 more. The tests of the method as it's run here weren't blind: the calculation, and our rules for which values count, were refined after results on those cases had been seen, though nothing was fitted to them. Formation energies were checked only for 8 interstitial 3d metals in Si, and were 0.43 eV (16%) from measured ones on average, and mostly too low.", "formation_energies": "They are VASP's, all lowered by 0.04 eV, which is our DFT code's difference from it on single points at a charge of 0, each with its own elements. That is because VASP's PAW files here are lighter."}, "values": {"host_band_gap_in_HSE06_eV": 2.23, "stable_charges": [1, 0, -1, -2], "transition_levels": [{"charges": "+1/0", "above_valence_band_eV": 0.94, "below_conduction_band_eV": 1.28}, {"charges": "0/-1", "above_valence_band_eV": 1.44, "below_conduction_band_eV": 0.79}, {"charges": "-1/-2", "above_valence_band_eV": 1.95, "below_conduction_band_eV": 0.28}], "formation_energy_with_fermi_level_at_valence_band_top_eV": {"+2": 5.42, "+1": 5.26, "0": 6.21, "-1": 7.65, "-2": 9.59}, "formation_energy_with_fermi_level_in_mid_gap_eV": 6.21, "growth_for_these_energies": {"favours_the_defect": "most", "chemical_potentials_from_elements_at_0_K_eV": {"Ca": -0.63, "Si": -0.56}, "in_equilibrium_with": ["solid Ca₂C₃ from our own calculations", "solid CaSi from the Materials Project"]}, "unpaired_electrons": {"+1": 3, "0": 2, "-1": 1, "-2": 0}, "capture_of_a_carrier": {"charge_before": 1, "captures": "electron", "zero_phonon_line_eV": 1.28, "relaxation_energy_eV": 0.42, "mean_phonon_energy_meV": 51, "huang_rhys_factor": 8.1, "classical_barrier_to_nonradiative_capture_eV": 0.45, "emission_peak_if_radiative_eV": 0.86, "emission_width_at_300_K_eV": 0.4}}, "bader_charges": {"method": "Bader's partition of r²SCAN's density in our DFT code, on VASP's structures and spins, in units of e. They are usually much smaller than formal charges.", "by_the_cell's_charge": {"+1": {"guest": 1.37, "atom_that_it_replaces": 2.89, "nearest_neighbours": [{"element": "C", "count": 4, "mean_charge": -2.46, "in_the_perfect_crystal": -2.89}]}, "0": {"guest": 1.34, "atom_that_it_replaces": 2.89, "nearest_neighbours": [{"element": "C", "count": 4, "mean_charge": -2.58, "in_the_perfect_crystal": -2.89}]}, "−1": {"guest": 1.32, "atom_that_it_replaces": 2.89, "nearest_neighbours": [{"element": "C", "count": 4, "mean_charge": -2.71, "in_the_perfect_crystal": -2.89}]}, "−2": {"guest": 1.32, "atom_that_it_replaces": 2.89, "nearest_neighbours": [{"element": "C", "count": 4, "mean_charge": -2.85, "in_the_perfect_crystal": -2.89}]}}}, "second_code": {"method": "Our DFT code repeated the stable states in r²SCAN as single points on VASP's structures and spins, with its own PAW files and its own energies of the elements. It then searched each for a lower electronic state, with the spin free and the atoms held. The structures, the band edges, any change in a larger supercell and any hydrogen-like estimate are taken from the first calculation, so those aren't checked.", "levels_above_valence_band": {"(+1/0)": {"VASP_eV": 0.94, "dft_eV": 0.94, "difference_as_percent_of_the_gap": -0.3}, "(0/−1)": {"VASP_eV": 1.44, "dft_eV": 1.41, "difference_as_percent_of_the_gap": -1.3}, "(−1/−2)": {"VASP_eV": 1.95, "dft_eV": 1.91, "difference_as_percent_of_the_gap": -1.8}}, "formation_energy_from_the_elements_in_mid_gap": {"VASP_eV": 6.18, "dft_eV": 6.13, "difference_as_percent": -0.7}, "search_by_charge": {"+1": "It found no state more than 0.05 eV lower.", "0": "It found no state more than 0.05 eV lower.", "−1": "It found no state more than 0.05 eV lower.", "−2": "It found no state more than 0.05 eV lower."}}, "g0w0": {"method": "Our DFT code ran G₀W₀ from r²SCAN, without spin–orbit coupling, on the host's own cell, with a k-mesh of 6×6×6, and on the defect's closed shells, with the supercell's 72 sites and one k-point. A closed shell's quasiparticle gives the level with the atoms held, and our own code corrects that for the cell's size, taking its charge as a point. VASP's energy of the relaxation that follows is added where an electron leaves, and subtracted where one arrives. A level that takes several electrons at once is the mean of its steps. These levels weren't converged in the cell's size or checked against measurements, and a d or f level can depend strongly on the functional from which G₀W₀ starts.", "host's_gap_eV": 2.59, "levels": {"(−1/−2)": {"r²SCAN's_level_as_percent_of_HSE06's_gap": 87, "G₀W₀'s_level_above_its_valence_band_eV": 1.96, "as_percent_of_its_gap": 76, "steps": [{"from_charge": -2, "to_charge": -1, "G₀W₀'s_level_with_the_atoms_held_eV": 1.67, "r²SCAN's_relaxation_energy_eV": 0.36, "change_in_a_larger_supercell_eV": -0.07}]}}}}, "HSE06": {"method": {"name": "HSE06 supercell at one k-point, with the atoms relaxed from where r²SCAN left them after a search in PBEsol, and corrected for its size, with r²SCAN's changes of energy in a larger supercell of 144 atoms", "program": "Our DFT code, after the semilocal runs in VASP 6.6.1, with our own scripts for the search, the relaxations and the size correction", "known_error": "As it's run here, against 18 measured levels of s and p elements on a site (13 in Si or Ge), this method was 0.08 eV off on average, or 9% of the gap (36% at worst), and mostly too high, where guessing mid-gap is 32% off. That passed our mark. The tests of the method as it's run here weren't blind: the calculation, and our rules for which values count, were refined after results on those cases had been seen, though nothing was fitted to them."}, "values": {"host_band_gap_eV": 2.23, "stable_charges": [1, 0, -1, -2], "further_charges_may_be_stable": true, "transition_levels": [{"charges": "+1/0", "above_valence_band_eV": 0.72, "below_conduction_band_eV": 1.51}, {"charges": "0/-1", "above_valence_band_eV": 1.24, "below_conduction_band_eV": 0.99}, {"charges": "-1/-2", "above_valence_band_eV": 1.74, "below_conduction_band_eV": 0.49}], "capture_of_a_carrier": {"charge_before": -1, "captures": "hole", "zero_phonon_line_eV": 1.24, "relaxation_energy_eV": 0.43, "mean_phonon_energy_meV": 58, "huang_rhys_factor": 7.3, "classical_barrier_to_nonradiative_capture_eV": 0.39, "emission_peak_if_radiative_eV": 0.81, "emission_width_at_300_K_eV": 0.41}}}, "DD-RSH-CAM": {"method": {"name": "DD-RSH-CAM supercell at one k-point, with the atoms relaxed from where r²SCAN left them after a search in PBEsol, and corrected for its size, with r²SCAN's changes of energy in a larger supercell of 144 atoms", "program": "Our DFT code, after the semilocal runs in VASP 6.6.1, with our own scripts for the search, the relaxations and the size correction", "known_error": "As it's run here, against 16 measured levels of s and p elements on a site (13 in Si or Ge), this method was 0.10 eV off on average, or 10% of the gap (42% at worst), and mostly too high, where guessing mid-gap is 31% off. That passed our mark. It gave no value for 2 more. The tests of the method as it's run here weren't blind: the calculation, and our rules for which values count, were refined after results on those cases had been seen, though nothing was fitted to them."}, "values": {"host_band_gap_eV": 2.44, "stable_charges": [2, 1, 0, -1, -2], "transition_levels": [{"charges": "+2/+1", "above_valence_band_eV": 0.31, "below_conduction_band_eV": 2.13}, {"charges": "+1/0", "above_valence_band_eV": 0.92, "below_conduction_band_eV": 1.52}, {"charges": "0/-1", "above_valence_band_eV": 1.43, "below_conduction_band_eV": 1.01}, {"charges": "-1/-2", "above_valence_band_eV": 1.93, "below_conduction_band_eV": 0.51}], "capture_of_a_carrier": {"charge_before": -1, "captures": "hole", "zero_phonon_line_eV": 1.43, "relaxation_energy_eV": 0.43, "mean_phonon_energy_meV": 60, "huang_rhys_factor": 7.2, "classical_barrier_to_nonradiative_capture_eV": 0.57, "emission_peak_if_radiative_eV": 1.0, "emission_width_at_300_K_eV": 0.42}}}}, "agreement": "The functionals r²SCAN, HSE06 and DD-RSH-CAM agree that this defect can turn positive (a donor level) or negative (an acceptor level), but not on its charges: in r²SCAN and HSE06 it is stable at a charge of +1, 0, −1 and −2; in DD-RSH-CAM at +2, +1, 0, −1 and −2. A level counts here however deep it is, and needn't dope the crystal. In HSE06 a state at a disputed charge isn't counted, so that difference may not be real. Further charges may be stable in HSE06. Of the levels that can be compared, (+1/0) differs most: r²SCAN, HSE06 and DD-RSH-CAM put it 42%, 32% and 38% of the way up their gaps, and differ by 10% of the gap. These results aren't independent: the hybrids start from r²SCAN's structures and spins, or from each other's, and try no other charge, and r²SCAN takes HSE06's band edges.", "formation_energy_from_the_elements_in_mid_gap": {"about": "The guest comes from its element at 0 K, and any atom that it replaces returns to its own, so no compound limits their chemical potentials. The Fermi level is in the middle of HSE06's gap, and each method has its own lowest charge there. The elements have r²SCAN's structures and magnetic orders in each method, but for weak moments and moves worth under 0.05 eV, and any change that r²SCAN found in a larger supercell is added in each. Unless it's noted otherwise, the r²SCAN and rev-vdW-DF2 values are VASP's, shifted by our DFT code's difference from it on single points in r²SCAN. The HSE06 value comes from the same code and supercells as its levels, with no dispersion forces. The rev-vdW-DF2 value comes from single points in VASP on r²SCAN's structures and spins, at each charge within 0.5 eV of the lowest in r²SCAN. HSE06's and rev-vdW-DF2's formation energies haven't been checked against measurements.", "r²SCAN": {"program": "VASP, shifted towards our DFT code", "charge": 0, "energy_eV": 6.13}, "HSE06": {"program": "our DFT code", "charge": 0, "energy_eV": 6.64, "by_charge_with_fermi_level_at_valence_band_top_eV": {"+1": 5.93, "0": 6.64, "−1": 7.88, "−2": 9.62}}, "rev-vdW-DF2": {"program": "VASP, shifted towards our DFT code", "charge": 0, "energy_eV": 6.1}, "agreement": {"on_the_sign": "they agree", "spread_eV": 0.54, "spread_as_percent_of_the_mean_size": 9}}, "explaining_quantities": {"about": "These are for the first supercell, and the charges that came out stable, except those whose energy is only an estimate. Each functional relaxes from the last one's structure, and stops once it's predicted to gain under 8 meV more (16 in r²SCAN, after its first step), so distances may be a few hundredths of an Å off its own minimum, or still the last one's. One k-point can split bonds that should be equal, by as much as 6% for a soft centre in a narrow gap, and so a splitting of that size doesn't show a real distortion. A guest's move off its site may be false too. Orbitals are Kohn–Sham ones at the supercell's one k-point, which misses the band edges, and count from that functional's own valence-band top with no correction for the cell's charge, so they aren't transition levels. The nearest atoms needn't all be bonded.", "host_band_edges_on_r²SCAN's_structure_with_the_mean_potentials_aligned": {"r²SCAN": {"valence_band_top_eV": 0.0, "conduction_band_bottom_eV": 1.72}, "HSE06": {"valence_band_top_eV": -0.49, "conduction_band_bottom_eV": 1.74}}, "host_static_permittivity_in_r²SCAN_principal_values": [9.9, 9.9, 9.9], "r²SCAN": {"moments_and_shares": "within VASP's atomic spheres", "nearest_atoms_of_the_replaced_atom_Å": {"C": [1.89, 1.89, 1.89, 1.89]}, "by_charge": {"+1": {"nearest_atoms_Å": {"C": [2.26, 2.26, 2.26, 2.26]}, "guest_off_its_site_Å": 0.01, "largest_move_of_a_host_atom_Å": 0.38, "the_cell's_moment_μB": 3, "moment_on_the_guest_μB": 0.23, "highest_filled_orbital": {"eV": 0.28, "percent_on_the_guest": 10}, "lowest_empty_orbital": {"eV": 0.87, "percent_on_the_guest": 18}}, "0": {"nearest_atoms_Å": {"C": [2.23, 2.24, 2.24, 2.24]}, "guest_off_its_site_Å": 0.17, "largest_move_of_a_host_atom_Å": 0.46, "the_cell's_moment_μB": 2, "moment_on_the_guest_μB": 0.15, "highest_filled_orbital": {"eV": 0.51, "percent_on_the_guest": 16}, "lowest_empty_orbital": {"eV": 1.01, "percent_on_the_guest": 17}}, "-1": {"nearest_atoms_Å": {"C": [2.23, 2.23, 2.23, 2.24]}, "guest_off_its_site_Å": 0.16, "largest_move_of_a_host_atom_Å": 0.51, "the_cell's_moment_μB": 1, "moment_on_the_guest_μB": 0.07, "highest_filled_orbital": {"eV": 0.63, "percent_on_the_guest": 15}, "lowest_empty_orbital": {"eV": 1.38, "percent_on_the_guest": 16}}, "-2": {"nearest_atoms_Å": {"C": [2.23, 2.23, 2.23, 2.23]}, "guest_off_its_site_Å": 0.02, "largest_move_of_a_host_atom_Å": 0.36, "the_cell's_moment_μB": 0, "highest_filled_orbital": {"eV": 0.81, "percent_on_the_guest": 14}, "lowest_empty_orbital": {"eV": 2.6, "percent_on_the_guest": 4}}}}, "HSE06": {"moments_and_shares": "Hirshfeld's and Voronoi's, in our DFT code", "nearest_atoms_of_the_replaced_atom_Å": {"C": [1.89, 1.89, 1.89, 1.89]}, "by_charge": {"+2": {"is_settled": false, "nearest_atoms_Å": {"C": [2.27, 2.27, 2.27, 2.27]}, "guest_off_its_site_Å": 0.01, "largest_move_of_a_host_atom_Å": 0.39, "the_cell's_moment_μB": 4, "moment_on_the_guest_μB": 0.42, "highest_filled_orbital": {"eV": -0.27, "percent_on_the_guest": 1}, "lowest_empty_orbital": {"eV": 0.88, "percent_on_the_guest": 10}}, "+1": {"nearest_atoms_Å": {"C": [2.25, 2.25, 2.25, 2.25]}, "guest_off_its_site_Å": 0.01, "largest_move_of_a_host_atom_Å": 0.37, "the_cell's_moment_μB": 3, "moment_on_the_guest_μB": 0.31, "highest_filled_orbital": {"eV": 0.39, "percent_on_the_guest": 9}, "lowest_empty_orbital": {"eV": 1.36, "percent_on_the_guest": 10}}, "0": {"nearest_atoms_Å": {"C": [2.24, 2.24, 2.24, 2.24]}, "guest_off_its_site_Å": 0.18, "largest_move_of_a_host_atom_Å": 0.46, "the_cell's_moment_μB": 2, "moment_on_the_guest_μB": 0.2, "highest_filled_orbital": {"eV": 0.44, "percent_on_the_guest": 9}, "lowest_empty_orbital": {"eV": 1.6, "percent_on_the_guest": 9}}, "-1": {"nearest_atoms_Å": {"C": [2.22, 2.23, 2.23, 2.23]}, "guest_off_its_site_Å": 0.16, "largest_move_of_a_host_atom_Å": 0.5, "the_cell's_moment_μB": 1, "moment_on_the_guest_μB": 0.1, "highest_filled_orbital": {"eV": 0.59, "percent_on_the_guest": 8}, "lowest_empty_orbital": {"eV": 1.92, "percent_on_the_guest": 9}}, "-2": {"nearest_atoms_Å": {"C": [2.21, 2.22, 2.22, 2.22]}, "guest_off_its_site_Å": 0.01, "largest_move_of_a_host_atom_Å": 0.34, "the_cell's_moment_μB": 0, "highest_filled_orbital": {"eV": 0.75, "percent_on_the_guest": 8}, "lowest_empty_orbital": {"eV": 3.13, "percent_on_the_guest": 2}}}}, "DD-RSH-CAM": {"moments_and_shares": "Hirshfeld's and Voronoi's, in our DFT code", "nearest_atoms_of_the_replaced_atom_Å": {"C": [1.89, 1.89, 1.89, 1.89]}, "by_charge": {"+2": {"nearest_atoms_Å": {"C": [2.27, 2.27, 2.27, 2.27]}, "guest_off_its_site_Å": 0.01, "largest_move_of_a_host_atom_Å": 0.39, "the_cell's_moment_μB": 4, "moment_on_the_guest_μB": 0.42, "highest_filled_orbital": {"eV": -0.28, "percent_on_the_guest": 1}, "lowest_empty_orbital": {"eV": 1.17, "percent_on_the_guest": 10}}, "+1": {"nearest_atoms_Å": {"C": [2.25, 2.25, 2.25, 2.25]}, "guest_off_its_site_Å": 0.01, "largest_move_of_a_host_atom_Å": 0.37, "the_cell's_moment_μB": 3, "moment_on_the_guest_μB": 0.31, "highest_filled_orbital": {"eV": 0.4, "percent_on_the_guest": 9}, "lowest_empty_orbital": {"eV": 1.73, "percent_on_the_guest": 9}}, "0": {"nearest_atoms_Å": {"C": [2.24, 2.24, 2.24, 2.24]}, "guest_off_its_site_Å": 0.18, "largest_move_of_a_host_atom_Å": 0.46, "the_cell's_moment_μB": 2, "moment_on_the_guest_μB": 0.2, "highest_filled_orbital": {"eV": 0.46, "percent_on_the_guest": 8}, "lowest_empty_orbital": {"eV": 1.94, "percent_on_the_guest": 9}}, "-1": {"nearest_atoms_Å": {"C": [2.22, 2.23, 2.23, 2.23]}, "guest_off_its_site_Å": 0.17, "largest_move_of_a_host_atom_Å": 0.5, "the_cell's_moment_μB": 1, "moment_on_the_guest_μB": 0.1, "highest_filled_orbital": {"eV": 0.61, "percent_on_the_guest": 8}, "lowest_empty_orbital": {"eV": 2.27, "percent_on_the_guest": 8}}, "-2": {"nearest_atoms_Å": {"C": [2.21, 2.21, 2.22, 2.22]}, "guest_off_its_site_Å": 0.01, "largest_move_of_a_host_atom_Å": 0.34, "the_cell's_moment_μB": 0, "highest_filled_orbital": {"eV": 0.76, "percent_on_the_guest": 8}, "lowest_empty_orbital": {"eV": 3.36, "percent_on_the_guest": 2}}}}}, "structure": {"host": {"relaxed_in": "r²SCAN", "relaxed_by": "our DFT code", "cell": {"a": 4.357}, "sites": [["Si", "4a", 0, 0, 0], ["C", "4c", 0.25, 0.25, 0.25]], "starting_structure": "a measured one from the Crystallography Open Database"}, "defect_in_r²SCAN": {"supercell_vectors_Å": [[0.0, -4.357, 8.713], [8.713, 0.0, 4.357], [-4.357, 8.713, 0.0]], "the_16_nearest_atoms_from_the_guest_by_charge_Å": {"+1": [["C", -1.3, 1.3, -1.31], ["C", -1.3, -1.31, 1.31], ["C", 1.31, -1.31, -1.3], ["C", 1.32, 1.3, 1.31], ["Si", -2.22, 0.0, 2.22], ["Si", -2.22, 2.23, 0.0], ["Si", 0.0, 2.23, 2.22], ["Si", -2.23, -2.22, 0.0], ["Si", 2.23, 2.22, -0.01], ["Si", -0.01, -2.23, -2.22], ["Si", 0.01, 2.22, -2.23], ["Si", -2.23, -0.01, -2.23], ["Si", 2.22, -0.01, -2.23], ["Si", 0.01, -2.23, 2.23], ["Si", 2.24, -0.01, 2.23], ["Si", 2.23, -2.23, 0.0]], "0": [["C", -1.37, 1.3, -1.19], ["C", 1.25, 1.21, 1.41], ["C", 1.31, -1.39, -1.17], ["C", -1.23, -1.27, 1.38], ["Si", -0.01, 2.2, -2.09], ["Si", 2.22, -0.05, -2.08], ["Si", -2.27, -0.06, -2.08], ["Si", 2.19, 2.15, 0.18], ["Si", -0.03, -2.29, -2.07], ["Si", -2.25, 2.19, 0.18], ["Si", -2.21, -2.23, 0.2], ["Si", 2.21, -2.28, 0.17], ["Si", 0.02, 2.15, 2.36], ["Si", -2.19, -0.08, 2.35], ["Si", 2.19, -0.03, 2.36], ["Si", -0.04, -2.23, 2.35]], "-1": [["C", -1.15, -1.36, 1.34], ["C", 1.36, 1.15, 1.34], ["C", -1.28, 1.28, -1.3], ["C", 1.35, -1.35, -1.16], ["Si", -2.15, 2.16, 0.09], ["Si", -2.16, -0.11, -2.16], ["Si", 0.11, 2.15, -2.17], ["Si", -2.09, -0.14, 2.29], ["Si", 0.15, 2.1, 2.28], ["Si", 2.3, 2.09, 0.12], ["Si", -2.1, -2.3, 0.13], ["Si", 0.13, -2.3, -2.1], ["Si", 2.29, -0.14, -2.11], ["Si", 0.07, -2.29, 2.28], ["Si", 2.29, -0.07, 2.27], ["Si", 2.29, -2.29, 0.06]], "-2": [["C", -1.26, -1.3, 1.29], ["C", -1.28, 1.28, -1.29], ["C", 1.29, -1.3, -1.27], ["C", 1.3, 1.27, 1.29], ["Si", -2.18, -0.05, 2.21], ["Si", -2.19, 2.2, -0.03], ["Si", 0.06, 2.19, 2.2], ["Si", -0.03, 2.19, -2.21], ["Si", 2.21, 2.18, 0.04], ["Si", -2.2, 0.03, -2.2], ["Si", 2.2, -0.06, -2.2], ["Si", -2.19, -2.21, 0.05], ["Si", 0.05, -2.22, -2.19], ["Si", 2.22, 0.02, 2.21], ["Si", -0.02, -2.21, 2.21], ["Si", 2.21, -2.22, -0.03]]}}}, "notes": {"on all the methods": ["Charges from +2 to −2 were calculated, in a supercell of 72 atoms whose images lie 9.7 Å apart. There, at one mean-value k-point, away from Γ, VASP relaxed 53 defect structures with PBEsol, and then, with r²SCAN, the best at each charge that the defect held. A relaxation stops, often at its first step in the second functional, once it is predicted to gain under 4 meV more in the first or 8 meV in the second (16 after its first step), and that gain is counted. One that runs out of steps may have up to 50 meV left. The size correction (after Kumagai and Oba) uses a static permittivity of 9.9. Of the structures in PBEsol, 36 began from random distortions, at charges of +2, +1, 0, −1 and −2. Where PBEsol left other forms near the best there, the lowest few were relaxed in r²SCAN too. That stage found no clearly lower state that is counted.", "Only the nearest neighbours are listed, so longer bonds may be left out.", "Every value leaves out spin–orbit coupling, which in r²SCAN hardly changes the host's gap.", "The host was relaxed with its symmetry kept. On a coarser k-mesh that both codes took, VASP's gap with the supercell's PAW files differs from our DFT code's in HSE06 by +0.004 eV (+0.2%), and in DD-RSH-CAM by +0.025 eV (+1.0%).", "DD-RSH-CAM's share of exact exchange comes from the electronic permittivity in r²SCAN, and wasn't made self-consistent. Fitted to the screening in the random-phase approximation on r²SCAN's bands, its inverse range is 1.45 Å⁻¹.", "The search can still miss a lower structure. In 91 settled defects of a random sample, twelve further random starting structures at each charge that they held lowered the least energy at some Fermi level by over 0.1 eV in 11, in r²SCAN's first supercell. The median of those falls was 0.4 eV (17% of the gap), and the largest 1.9 eV. Counting unstable charges too, 27 of 424 states fell by over 0.1 eV. This record's values include no such further random structures.", "To scale any error here, 0.1 eV is 4.5% of this crystal's gap in HSE06. The tests and other runs of ours that the methods' notes cite mostly used earlier builds of the programs."], "on r²SCAN": ["Aligned by the mean electrostatic potential, HSE06's valence-band top lies 0.49 eV below r²SCAN's, and its conduction-band bottom 0.01 eV above r²SCAN's, whose gap is 1.72 eV with the supercell's settings. Unless it is said below, a deep level stays put while those edges move, so its depth changes by that edge's shift.", "With r²SCAN, VASP also relaxed the states that are stable or nearly so in a larger supercell, of 144 atoms whose images lie 12.7 Å apart, and corrected them likewise. That changed their energies by −0.08 eV at +2, −0.02 eV at +1, +0.04 eV at 0, +0.02 eV at −1 and −0.05 eV at −2. The results include those changes, while the structures and the relaxation that follows a capture are the first cell's. Any other charge takes the change of the nearest one that was repeated. Counting from the valence-band top, the first cell alone gave (+1/0) at 0.89 eV; (0/−1) at 1.46 eV; (−1/−2) at 2.02 eV.", "At a charge of −2, it has 4 C at 2.23 Å, where Si had 4 C at 1.89 Å. At a charge of −1, with one unpaired electron and 56% of the atoms' spin on one C, it has 4 C at 2.23 Å, where Si had 4 C at 1.89 Å. At a charge of 0, with two unpaired electrons and 65% of the atoms' spin on two C and one Ca, it has 4 C at 2.24 Å, where Si had 4 C at 1.89 Å. At a charge of +1, with three unpaired electrons and 69% of the atoms' spin on four C and one Ca, it has 4 C at 2.26 Å, where Si had 4 C at 1.89 Å.", "At a charge of +1 the defect can capture an electron from the conduction-band bottom, which frees 1.28 eV. The atoms then move, by 1.4 amu^½ Å in mass-weighted distance, and give 0.42 eV to phonons, so the emission peaks at 0.86 eV. Of that relaxation, 0.11 eV is the correction for the cell's size, mostly for the ions' polarisation beyond it. The motion and its forces are only those within the cell. By the forces that set off that motion, the phonons' mean energy is 51 meV, and so the Huang–Rhys factor is 8.1. That makes the band 0.34 eV wide at half its height in the cold, and 0.40 eV at 300 K. The two states' parabolas cross 0.45 eV up, which is the classical barrier to capture without light. Any error in HSE06's gap passes into these energies. Stiff modes rule the phonons' mean energy, so the Huang–Rhys factor is a lower bound. In our tests of an earlier version of this method in GaN, emission peaks were 0.15 to 0.9 eV too low, or 4 to 26% of its gap.", "That near the conduction-band bottom, and at so high a charge, (−1/−2) may not lie in the gap at all, given the error of the correction for the cell's size.", "The supercell's shape and volume were held, and the strain around this Ca reaches its images, so the formation energies may be too high or too low.", "At a charge of +2, where it isn't stable, the last carriers may be the band's own, which only so small a cell holds near the defect.", "The chemical potentials rest on energies at 0 K in r²SCAN, by our DFT code, of the elements, the host and any competing phases, each relaxed within its symmetry and searched for lower magnetic states in small cells. Those phases were picked from lists of known and predicted crystals by earlier calculations and learned potentials' estimates, so one may have been missed. Unmeasured cells that seem to be only the host with a little of the guest weren't counted.", "The potentials depend on a compound of which our lists have no measured structure. If it isn't really so stable, the defect would usually cost less."], "on HSE06": ["Our DFT code then relaxed the perfect cell and five of the defect's structures in HSE06, on the same lattice. The perfect cell's atoms hardly moved. The valence-band top is the perfect cell's highest level, moved by HSE06's step from its k-point to the true top, and the gap of 2.2 eV is HSE06's by our DFT code.", "A charge of +2 isn't counted, since its last carriers may belong to the host, and stay near the defect only in so small a cell. But it may be a real state of the defect.", "At each structure's end our DFT code searched for a lower electronic state, with the net spin free. The atoms were held in that search, so it can miss a state that is lower only once they have moved. At a charge of +2 it found a state 0.04 eV lower, with a net moment of 0.0 μB, which isn't counted, since the host's atoms take moments in it.", "With r²SCAN, VASP also relaxed the states that are stable or nearly so in a larger supercell, of 144 atoms whose images lie 12.7 Å apart, and corrected them likewise. That changed their energies by −0.08 eV at +2, −0.02 eV at +1, +0.04 eV at 0, +0.02 eV at −1 and −0.05 eV at −2. HSE06 wasn't run in that cell, and its energies at those charges are given the same changes. Any other charge takes the change of the nearest one that was repeated.", "As the Fermi level rises through the gap, the defect's charge seems to go from +2 to +1, then 0, then −1, then −2. (+2/+1) isn't settled, and came out 0.16 eV above the valence-band top and 2.07 eV below the conduction-band bottom. (+1/0) lies 0.72 eV above the valence-band top and 1.51 eV below the conduction-band bottom. (0/−1) lies 1.24 eV above the valence-band top and 0.99 eV below the conduction-band bottom. (−1/−2) lies 1.74 eV above the valence-band top and 0.49 eV below the conduction-band bottom.", "Counting from the valence-band top, the study from r²SCAN's energies, in the same gap, has (+1/0) at 0.95 eV; (0/−1) at 1.44 eV; (−1/−2) at 1.95 eV.", "At a charge of −2, it has 4 C at 2.22 Å, where Si had 4 C at 1.89 Å. At a charge of −1, with one unpaired electron and 51% of the atoms' spin on one C, it has 4 C at 2.23 Å, where Si had 4 C at 1.89 Å. At a charge of 0, with two unpaired electrons and 51% of the atoms' spin on two C, it has 4 C at 2.24 Å, where Si had 4 C at 1.89 Å. At a charge of +1, with three unpaired electrons and 64% of the atoms' spin on four C and one Ca, it has 4 C at 2.25 Å, where Si had 4 C at 1.89 Å. At a charge of +2, with four unpaired electrons and 61% of the atoms' spin on four C and one Ca, it has 4 C at 2.27 Å, where Si had 4 C at 1.89 Å.", "The defect's own relaxation in HSE06 gained 0.01 eV at +2, 0.00 eV at +1, 0.02 eV at 0, 0.01 eV at −1 and 0.00 eV at −2.", "At a charge of −1 the defect can capture a hole from the valence-band top, which frees 1.24 eV. The atoms then move, by 1.4 amu^½ Å in mass-weighted distance, and give 0.43 eV to phonons, so the emission peaks at 0.81 eV. Of that relaxation, 0.10 eV is the correction for the cell's size, mostly for the ions' polarisation beyond it. The motion and its forces are only those within the cell. By the forces that set off that motion, the phonons' mean energy is 58 meV, and so the Huang–Rhys factor is 7.3. That makes the band 0.37 eV wide at half its height in the cold, and 0.41 eV at 300 K. The two states' parabolas cross 0.39 eV up, which is the classical barrier to capture without light. Any error in HSE06's gap passes into these energies. Stiff modes rule the phonons' mean energy, so the Huang–Rhys factor is a lower bound. This hybrid's light, as it's calculated here, wasn't checked against measurement.", "That near the valence-band top, and at so high a charge, (+2/+1) may not lie in the gap at all, given the error of the correction for the cell's size.", "The search can miss holes that are trapped on separate anions, and the hybrid was given a further start for them only where its notes say so, on one choice of atoms. So a state with several holes may lie lower than any here, by some tenths of an eV or more, which would move or add levels on the valence band's side."], "on DD-RSH-CAM": ["Our DFT code then relaxed the perfect cell and five of the defect's structures in DD-RSH-CAM, on the same lattice. The perfect cell's atoms hardly moved. The valence-band top is the perfect cell's highest level, moved by DD-RSH-CAM's step from its k-point to the true top, and the gap of 2.4 eV is DD-RSH-CAM's by our DFT code. DD-RSH-CAM's share of exact exchange falls from 100% at short range to 15% at long range, which is the inverse of the crystal's electronic permittivity, and is half way between at 0.3 Å.", "The study in r²SCAN doesn't give +2 as a stable charge. In the hybrid, our test of the orbitals doesn't show the last carriers there to be the band's own. They may still lie largely on the host's atoms, so that charge is less sure.", "At each structure's end our DFT code searched for a lower electronic state, with the net spin free. The atoms were held in that search, so it can miss a state that is lower only once they have moved. At a charge of +2 it found a state 0.04 eV lower, with a net moment of 0.0 μB, which isn't counted, since the host's atoms take moments in it.", "With r²SCAN, VASP also relaxed the states that are stable or nearly so in a larger supercell, of 144 atoms whose images lie 12.7 Å apart, and corrected them likewise. That changed their energies by −0.08 eV at +2, −0.02 eV at +1, +0.04 eV at 0, +0.02 eV at −1 and −0.05 eV at −2. DD-RSH-CAM wasn't run in that cell, and its energies at those charges are given the same changes. Any other charge takes the change of the nearest one that was repeated.", "As the Fermi level rises through the gap, the defect's charge goes from +2 to +1, then 0, then −1, then −2. (+2/+1) lies 0.31 eV above the valence-band top and 2.13 eV below the conduction-band bottom. (+1/0) lies 0.92 eV above the valence-band top and 1.52 eV below the conduction-band bottom. (0/−1) lies 1.43 eV above the valence-band top and 1.01 eV below the conduction-band bottom. (−1/−2) lies 1.93 eV above the valence-band top and 0.51 eV below the conduction-band bottom.", "Counting from the valence-band top, the study from r²SCAN's energies, in HSE06's gap of 2.2 eV, has (+1/0) at 0.95 eV; (0/−1) at 1.44 eV; (−1/−2) at 1.95 eV. That puts (+1/0) 1.28 eV, (0/−1) 0.79 eV and (−1/−2) 0.28 eV below HSE06's conduction-band bottom.", "At a charge of −2, it has 4 C at 2.22 Å, where Si had 4 C at 1.89 Å. At a charge of −1, with one unpaired electron and 52% of the atoms' spin on one C, it has 4 C at 2.23 Å, where Si had 4 C at 1.89 Å. At a charge of 0, with two unpaired electrons and 51% of the atoms' spin on two C, it has 4 C at 2.24 Å, where Si had 4 C at 1.89 Å. At a charge of +1, with three unpaired electrons and 65% of the atoms' spin on four C and one Ca, it has 4 C at 2.25 Å, where Si had 4 C at 1.89 Å. At a charge of +2, with four unpaired electrons and 62% of the atoms' spin on four C and one Ca, it has 4 C at 2.27 Å, where Si had 4 C at 1.89 Å.", "The defect's own relaxation in DD-RSH-CAM gained 0.01 eV at +2, 0.00 eV at +1, 0.02 eV at 0, 0.01 eV at −1 and 0.00 eV at −2.", "At a charge of −1 the defect can capture a hole from the valence-band top, which frees 1.43 eV. The atoms then move, by 1.4 amu^½ Å in mass-weighted distance, and give 0.43 eV to phonons, so the emission peaks at 1.00 eV. Of that relaxation, 0.10 eV is the correction for the cell's size, mostly for the ions' polarisation beyond it. The motion and its forces are only those within the cell. By the forces that set off that motion, the phonons' mean energy is 60 meV, and so the Huang–Rhys factor is 7.2. That makes the band 0.38 eV wide at half its height in the cold, and 0.42 eV at 300 K. The two states' parabolas cross 0.57 eV up, which is the classical barrier to capture without light. Any error in DD-RSH-CAM's gap passes into these energies. Stiff modes rule the phonons' mean energy, so the Huang–Rhys factor is a lower bound. This hybrid's light, as it's calculated here, wasn't checked against measurement.", "The search can miss holes that are trapped on separate anions, and the hybrid was given a further start for them only where its notes say so, on one choice of atoms. So a state with several holes may lie lower than any here, by some tenths of an eV or more, which would move or add levels on the valence band's side."]}, "run_times": ["HSE06 single point, with a search for lower states, in our DFT code (72 atoms): 85 s on 8 vCPUs (AMD EPYC).", "HSE06 relaxation, with a search for lower states, in our DFT code, 2 runs (72 atoms): 34 to 375 s each on 8 vCPUs (AMD EPYC, Intel Xeon).", "HSE06 band edges of the host in our DFT code (2 atoms): 5 s on 16 vCPUs (AMD EPYC).", "HSE06 relaxation, with a search for lower states, in our DFT code, 5 runs (72 atoms): 14 to 35 s each on one H200.", "DD-RSH-CAM single point, with a search for lower states, in our DFT code (72 atoms): 107 s on 8 vCPUs (AMD EPYC).", "DD-RSH-CAM relaxation, with a search for lower states, in our DFT code, 2 runs (72 atoms): 48 to 832 s each on 8 vCPUs (AMD EPYC, Intel Xeon).", "DD-RSH-CAM band edges of the host in our DFT code (2 atoms): 7 s on 16 vCPUs (AMD EPYC).", "DD-RSH-CAM relaxation, with a search for lower states, in our DFT code, 5 runs (72 atoms): 22 to 30 s each on one H200.", "HSE06 single point, with a search for lower states, in our DFT code (72 atoms): 15 s on one H200.", "DD-RSH-CAM single point, with a search for lower states, in our DFT code (72 atoms): 21 s on one H200.", "HSE06 single point of a reference in our DFT code, 2 runs (1 to 2 atoms): 7 to 19 s each on 8 vCPUs (AMD EPYC, Intel Xeon).", "r²SCAN single point, with a search for lower states, in our DFT code, 5 runs (72 atoms): 36 to 86 s each on 8 vCPUs (AMD EPYC, Intel Xeon).", "r²SCAN single point of a reference in our DFT code, 2 runs (1 to 2 atoms): 2 to 5 s each on 8 vCPUs (AMD EPYC, Intel Xeon).", "G₀W₀ of the host in our DFT code (2 atoms): 5 s on 16 vCPUs (AMD EPYC).", "G₀W₀ of a doped supercell in our DFT code (72 atoms): 25 s on 16 vCPUs (Intel Xeon)."]}